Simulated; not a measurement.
{"formula": "BaPd2SbP", "space_group": "I4/mmm", "property": "surface energy and work function", "of": {"face": "(1 0 1)", "terminations": ["Pd, with Ba at 0.60 Å beneath it as cut", "Ba, with P at 0.52 Å beneath it as cut"]}, "method": {"name": "r²SCAN on a slab", "program": "dft", "known_error": "In our r²SCAN tests, work functions were 0.2 eV too low on average and up to 0.7 (37 faces of 16 crystals), and five elements' mean surface energies within 21% of measurement; compounds' are untested."}, "notes": ["The surface stress is rough: in our test on one face of a metal, it went from 0.8 to 1.9 N/m with the mesh and the thickness.", "The slab's two sides differ, so its energy and stress are their means, and any pair of numbers is in the order of the terminations.", "The slab is bare and stoichiometric. A learned potential (PET-OMat) chose its cut and starting positions, from which r²SCAN relaxed it, with its middle held. A reconstruction may have been missed, and no other thickness was tried.", "The values leave out spin–orbit coupling."], "values": {"mean_surface_energy_J_per_m2": 0.89, "work_function_eV": [3.12, 2.94], "mean_tensile_surface_stress_averaged_over_directions_N_per_m": 1.1, "outer_atoms_move_out_from_slab_middle_A": [{"Pd": -0.26}, {"Ba": -0.09}]}, "structure": {"cell": {"a": 4.58, "c": 21.191}, "sites": [["Ba", "4e", 0, 0, 0.1334], ["Pd", "4c", 0, 0.5, 0], ["Pd", "4e", 0, 0, 0.2933], ["Sb", "4e", 0, 0, 0.4289], ["P", "4d", 0, 0.5, 0.25]], "relaxed_in": "r²SCAN", "starting_structure": "a calculated one, made by putting other elements into a structure from the Materials Project or the Crystallography Open Database and relaxing it with the learned potential PET-OMat", "slab": {"atoms": 30, "thickness_A": 13.4, "surface_cell": {"a": 4.58, "b": 11.08, "gamma": 101.9}}}, "ground_state": {"method": "r²SCAN", "program": "dft", "energy_above_hull_meV_per_atom": 31, "magnetic_order": "none"}, "notes_on_the_results": {"notes": ["The cut breaks 8.1 Ba–Sb (3.50 Å), 4.0 Ba–P (3.37 Å), 4.0 Pd–P (2.47 Å), 4.0 Pd–Pd (3.24 Å) and 4.0 Pd–Sb (2.74 Å) bonds per nm², for the two new faces together.", "Another cut of this face gives 0.88 J/m²."]}, "run_times": {"this_property": ["The learned potential PET-OMat, first guess at the structure, which DFT may not use (10 atoms): 9 s on 4 vCPUs (AMD EPYC).", "The learned potential PET-OMat, screening and relaxations of candidate slabs, 4 runs (at most 112 atoms): from 33 s (1 face) to 4.7 min (14 faces) on 16 vCPUs (AMD EPYC), summing to 7.3 min.", "r²SCAN relaxation in a fixed cell, 4 runs (cell with vacuum): from 50 s (20 atoms, 36 k-points, 5 steps) to 3.4 min (30 atoms, 32 k-points, 5 steps) on 16 vCPUs (Intel Xeon), summing to 10 min.", "r²SCAN single point, 8 runs: from 25 s (10 atoms, 900 k-points) to 2.9 min (60 atoms, 36 k-points, cell with vacuum) on 16 vCPUs, summing to 14 min.", "Together these used 8.4 vCPU-hours.", "These runs were for 4 cuts of its faces together."]}}